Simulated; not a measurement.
{"formula": "K2TlPdF6", "space_group": "C2/m", "property": "relaxed structure and formation energy", "method": {"name": "r²SCAN", "program": "our DFT code", "known_error": "On oxides and halides in our tests, it missed measured formation enthalpies by 0.07 eV per atom and volumes by 1% on average. Its competing phases and elements may have used any of our builds. Put on one zero, their energies agreed within 0.13 meV per atom in nine of ten, but about one magnetic run in fifty ended in another state."}, "notes": ["A learned potential took the relaxation's first steps, and DFT finished it. No distortion of lower symmetry was looked for, except any that an order of spins or orbitals brings, so the crystal may be unstable against one.", "The values with spin–orbit coupling rest on a further run, with no atom moved and the spins started along c. All the others leave it out. In our tests on six compounds, our DFT code and VASP differed by 0.01 eV per atom on average in the coupling's effect on the formation energy.", "The hull is built from a list of measured and predicted phases of these elements, in the same method. Most of those were relaxed by a learned potential and then loosely by DFT, which in a few left the potential's cell as it was.", "In our tests the cohesive energies of 22 transition metals missed by 0.4 eV per atom on average, and a compound carries its elements' errors in proportion.", "Without spin–orbit coupling, which lowers free atoms of Tl, Pb, Bi and Po, the cohesive energy is too high.", "A label such as F1 counts that element's sites, in the structure's order.", "The formation energy is relative to bcc K, hcp Tl, fcc Pd (ferromagnetic in r²SCAN, unlike the real metal; the moments lower that metal by about 10 meV per Pd atom) and F₂ molecules.", "Its gap is called direct or indirect in the zone of the magnetic cell, which is twice as large as the crystal's primitive cell and folds its bands.", "r²SCAN can choose the wrong magnetic order, or give one to a crystal that really has none."], "caution": "Some of these results are doubtful; see the notes after them.", "values": {"formation_energy_eV_per_atom": -2.224, "energy_above_hull_meV_per_atom": 73, "cohesive_energy_eV_per_atom": 3.54, "band_gap_eV": 0.76, "gap_is_direct": false, "least_direct_gap_eV": 0.91, "density_g_per_cm3": 4.73, "volume_Å3_per_atom": 17.68, "magnetic_order": "antiferromagnetic", "kind_of_order_is_decided_in_this_method": true, "net_moment_μB_per_formula_unit": 0.0, "formation_energy_with_spin_orbit_eV_per_atom": -2.207, "band_gap_with_spin_orbit_eV": 0.75, "dimensions_of_bonding": 3, "is_polar": false, "nearest_neighbours_Å": {"Pd–F": 1.97, "Tl–F": 2.63, "K–F": 2.65}, "neighbours": {"K": "9 F at 2.65 to 3.36 Å [1 more F at 3.93 Å]", "Tl": "6 F at 2.63 Å [TlF₆ octahedron, angles 74 to 106°]", "Pd": "6 F (4 at 1.97 and 2 at 2.19 Å)", "F1": "1 Pd at 2.19 Å, 1 Tl at 2.63 Å and 3 K (1 at 2.65 and 2 at 3.07 Å)", "F2": "1 Pd at 1.97 Å, 1 Tl at 2.63 Å and 3 K (1 at 2.68, 1 at 2.80 and 1 at 3.36 Å)"}, "shortest_distances_of_other_pairs_Å": {"K–Pd": 3.68, "K–Tl": 3.7}, "lowest_mixture_of_other_formulas": [{"formula": "K2TlF5", "space_group": "Pnma", "share_of_atoms": 0.6, "formation_energy_eV_per_atom": -2.596, "structure_is_from": "Alexandria"}, {"formula": "KPdF3", "space_group": "Pm-3m", "share_of_atoms": 0.25, "formation_energy_eV_per_atom": -2.121, "structure_is_from": "the Materials Project"}, {"formula": "TlPdF3", "space_group": "Pm-3m", "share_of_atoms": 0.125, "formation_energy_eV_per_atom": -1.678, "structure_is_from": "the Materials Project"}, {"formula": "Pd", "share_of_atoms": 0.025}], "energy_above_that_mixture_meV_per_atom": 73}, "structure": {"cell": {"a": 10.561, "b": 5.944, "c": 6.522, "beta": 120.3}, "sites": [["K", "4i", 0.2364, 0, 0.7317], ["Tl", "2a", 0, 0, 0], ["Pd", "2d", 0, 0.5, 0.5], ["F", "4i", 0.2852, 0, 0.1727], ["F", "8j", 0.0683, 0.2674, 0.3628]], "relaxed_in": "r²SCAN", "before_relaxation": {"source": "a calculated one from the Alexandria database", "space_group": "C2/m", "cell": {"a": 10.879, "b": 6.227, "c": 6.485, "beta": 122.25}, "sites": [["K", "4i", 0.241, 0, 0.7293], ["Tl", "2a", 0, 0, 0], ["Pd", "2d", 0, 0.5, 0.5], ["F", "4i", 0.2781, 0, 0.1727], ["F", "8j", 0.0613, 0.2712, 0.3493]]}}, "notes_on_the_results": {"notes": ["Through its 6 F, Tl shares corners with 6 Pd. Through its 6 F, Pd shares corners with 6 Tl. That count leaves out K.", "Another structure of this formula, one from the Materials Project in space group Fm-3m, lies 35 meV per atom above the crystal.", "Without a U, the gap in r²SCAN of a compound with moments on an open d shell can be several times too narrow."]}, "run_times": {"relaxation_and_ground_state": ["The learned potential PET-MAD, first guess at the structure, which DFT may not use (10 atoms): 16 s on 4 vCPUs (AMD EPYC).", "Our DFT code, r²SCAN single point, 8 runs: from 5 s (10 atoms, 72 k-points, light settings) to 33 s (10 atoms, 60 k-points, spin-polarised) on 4 vCPUs (Intel Xeon), summing to 1.9 min.", "Our DFT code, r²SCAN single point, 7 runs (spin-polarised): from 8 s (20 atoms, 50 k-points, light settings) to 22 s (20 atoms, 64 k-points, light settings) on 16 vCPUs (Intel Xeon), summing to 94 s.", "Our DFT code, r²SCAN relaxation (10 atoms, 120 k-points, spin-polarised, 7 steps): 17 s on 16 vCPUs (Intel Xeon).", "Our DFT code, r²SCAN single point with band energies, 3 runs (20 atoms, spin-polarised): from 19 s (50 k-points, bands at 12 k-points) to 55 s (120 k-points, bands at 121 k-points) on 16 vCPUs (Intel Xeon), summing to 1.8 min.", "Our DFT code, r²SCAN+SOC single point with band energies (20 atoms, 50 k-points, bands at 12 k-points): 50 s on 16 vCPUs (Intel Xeon).", "Together these used 80 vCPU-minutes."]}}